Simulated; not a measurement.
{"material": "amorphous In₅₀Sn₂₅Zn₁₉W₆ oxide", "family": "amorphous oxide semiconductors", "design": {"base": "In", "second": "W", "second_percent": 6, "third": "Zn", "third_percent": 19, "fourth": "Sn", "fourth_percent": 25}, "nominal_atomic_percent": {"In": 19.08, "O": 61.83, "Sn": 9.54, "W": 2.29, "Zn": 7.25}, "method": "One cell of this glass, which learned potentials quenched from the melt and DFT then relaxed. One cell's values scatter about the glass's. Springs kept the hot anions from pairing. So fast a quench leaves more disorder than a real glass has, and the composition may really crystallise or unmix. VASP then calculated the cells in r²SCAN+rVV10 at one k-point, without spin. A cell counts as relaxed if no force is over 0.15 eV/Å. A learned potential proposes how the ions follow a strain or a field, and directions in which it slides are pinned. That can leave one cell's modulus a fifth too high. The moduli are Voigt's averages, an upper bound. Neighbours are counted within 1.32 times the cation's usual distance to its three nearest anions, and their means are over the cations. The mean bond length averages each kind of bond's median. The formation energy is from the elements' crystals and molecules, whose runs had their own cutoff and k-meshes, with no correction. The electrons' responses are plain r²SCAN's. The spectrum is of independent electrons on a finer mesh, with the empty bands raised by HSE06's shift. Tauc's line is fitted where α is 30,000 to 200,000 per cm, and no gap is given where it ends well below the cells' lowest transitions. The index is at 633 nm, from ε∞ in a finite field, with that spectrum's dispersion.", "check_against_measurements": {"summary": "Against measurements on dense films and bulk glasses of oxides and oxynitrides, this method's mean error, and its root-mean-square error in a change, were: density 1% low and 5% (45 cases); Young's modulus 18% low and 21% (29 cases); index 1% high and 3% (34 cases); dielectric constant κ 3% low and 37% (76 cases); Tauc gap 13% low and 23% (31 cases, and 1 with no value). Over amorphous materials of all sorts, they were 1% high and 2% for 50 bond lengths, and 1% high and 13% for 53 coordination numbers. No formation energy or thermal conductivity was compared.", "properties": {"density": {"bar": "met", "least_change_taken_as_resolved": "12%"}, "Young's modulus": {"bar": "missed, with an error in a change of 21% (23% among films), against a bar of 11% and 64% for predicting no change", "least_change_taken_as_resolved": "26%"}, "refractive index": {"bar": "missed, with an error in a change of 4.1% among films, against a bar of 3.5% and 19% for predicting no change", "least_change_taken_as_resolved": "7%"}, "dielectric constant κ": {"bar": "missed, with an error in a change of 37% (45% among films), against a bar of 15% and 90% for predicting no change", "least_change_taken_as_resolved": "57%"}, "mean bond length": {"bar": "missed, with an error in a change of 2.7% among films, against a bar of 2% and 22% for predicting no change", "least_change_taken_as_resolved": "4%"}, "mean coordination number": {"bar": "missed, with an error in a change of 13% (15% among films), against a bar of 10% and 69% for predicting no change", "least_change_taken_as_resolved": "17%"}}}, "atoms_in_the_cell": {"In": 20, "O": 64, "Sn": 10, "W": 2, "Zn": 8}, "density_g_per_cm3": 6.648, "youngs_modulus_gpa": 97.02, "mean_coordination": 5.375, "mean_bond_length_angstrom": 2.092, "formation_energy_ev_per_atom": -1.776, "bulk_modulus_gpa": 98.94, "shear_modulus_gpa": 36.295, "failures": [], "structure_from_the_learned_potential": {"cubic_cell_side_angstrom": 11.078, "positions_angstrom": {"In": [[5.869, 6.711, 8.01], [2.237, 10.541, 5.183], [5.823, 10.672, 1.495], [5.977, 6.602, 0.398], [9.7, 3.505, 0.096], [0.359, 8.498, 11.052], [3.604, 6.46, 5.409], [10.907, 2.023, 4.737], [5.419, 3.027, 11.077], [10.496, 1.928, 8.311], [1.885, 3.267, 2.081], [0.884, 5.444, 4.512], [8.281, 6.025, 5.514], [0.168, 8.523, 3.704], [7.724, 4.245, 8.502], [0.79, 8.439, 7.278], [9.229, 6.523, 2.448], [2.268, 2.968, 6.596], [5.679, 9.676, 6.045], [2.177, 2.534, 10.061]], "O": [[7.604, 3.038, 10.441], [9.781, 0.403, 3.873], [5.516, 0.049, 7.606], [0.067, 10.252, 1.119], [2.64, 5.17, 2.405], [7.28, 2.272, 7.694], [9.393, 8.266, 10.716], [9.187, 2.402, 1.809], [2.654, 9.862, 7.084], [3.43, 2.912, 0.577], [1.371, 1.36, 8.354], [7.363, 7.849, 4.956], [2.353, 9.054, 0.876], [4.36, 0.131, 4.733], [2.032, 0.375, 10.785], [5.182, 5.875, 4.127], [5.911, 1.402, 2.709], [0.313, 3.681, 3.488], [1.383, 9.029, 9.253], [0.168, 3.397, 6.706], [1.753, 10.016, 3.215], [4.222, 2.412, 6.218], [9.777, 5.436, 0.782], [8.069, 5.182, 3.617], [9.337, 8.765, 2.781], [4.529, 7.483, 1.884], [1.047, 1.275, 2.083], [8.236, 10.973, 1.096], [7.466, 6.204, 9.564], [3.899, 6.523, 7.431], [6.456, 8.666, 7.834], [11.027, 6.391, 9.424], [3.786, 0.111, 1.815], [3.765, 1.428, 9.053], [0.78, 3.619, 0.199], [9.654, 0.746, 6.896], [9.945, 1.424, 10.338], [2.554, 4.641, 5.383], [6.424, 2.334, 5.067], [5.976, 0.837, 10.757], [4.037, 9.603, 9.61], [7.603, 10.59, 5.732], [2.177, 6.659, 11.032], [5.24, 3.755, 9.012], [9.761, 8.556, 7.787], [4.555, 8.379, 4.979], [7.276, 7.267, 1.864], [6.347, 9.117, 0.026], [0.991, 6.455, 6.681], [9.315, 5.813, 7.413], [6.413, 9.619, 3.154], [0.425, 9.449, 5.524], [10.245, 6.62, 4.372], [5.755, 4.66, 1.201], [9.041, 2.898, 5.079], [0.446, 7.357, 1.84], [9.86, 3.826, 8.997], [4.718, 6.589, 9.852], [3.809, 2.926, 3.476], [1.679, 1.433, 5.27], [2.07, 7.25, 3.994], [2.043, 4.159, 8.554], [6.8, 5.248, 6.882], [7.875, 10.699, 9.088]], "Sn": [[5.231, 2.048, 7.855], [5.967, 9.999, 9.307], [2.535, 7.125, 1.949], [5.893, 7.661, 3.488], [10.015, 0.566, 1.927], [2.565, 10.787, 8.873], [9.18, 7.157, 9.076], [8.002, 1.018, 10.485], [8.022, 1.481, 5.956], [0.156, 5.075, 7.872]], "W": [[2.084, 10.807, 1.495], [4.957, 1.749, 4.183]], "Zn": [[3.661, 5.175, 8.847], [8.185, 8.931, 1.009], [4.558, 4.754, 2.706], [0.566, 5.603, 0.128], [8.785, 10.105, 7.426], [3.214, 7.908, 9.984], [8.664, 3.484, 3.255], [8.212, 9.573, 4.11]]}}, "structure_relaxed_by_dft": {"cubic_cell_side_angstrom": 11.048, "positions_angstrom": {"In": [[5.831, 6.686, 7.991], [2.279, 10.482, 5.16], [5.815, 10.64, 1.491], [5.967, 6.607, 0.397], [9.671, 3.486, 0.1], [0.343, 8.478, 11.003], [3.565, 6.446, 5.411], [10.902, 2.007, 4.744], [5.405, 3.009, 0.017], [10.463, 1.913, 8.283], [1.885, 3.257, 2.078], [0.862, 5.419, 4.51], [8.24, 5.999, 5.496], [0.168, 8.499, 3.706], [7.685, 4.227, 8.497], [0.812, 8.41, 7.261], [9.194, 6.507, 2.441], [2.286, 2.95, 6.581], [5.653, 9.653, 6.034], [2.158, 2.518, 10.035]], "O": [[7.584, 3.019, 10.426], [9.733, 0.407, 3.889], [5.491, 0.053, 7.592], [0.067, 10.225, 1.099], [2.638, 5.157, 2.393], [7.285, 2.254, 7.669], [9.353, 8.263, 10.669], [9.164, 2.379, 1.806], [2.704, 9.82, 7.064], [3.42, 2.875, 0.582], [1.364, 1.336, 8.306], [7.316, 7.837, 4.966], [2.336, 9.023, 0.852], [4.373, 0.134, 4.708], [2.026, 0.38, 10.75], [5.157, 5.871, 4.14], [5.88, 1.426, 2.656], [0.311, 3.659, 3.476], [1.374, 9.032, 9.223], [0.182, 3.38, 6.685], [1.752, 9.971, 3.198], [4.249, 2.422, 6.183], [9.738, 5.415, 0.78], [8.032, 5.163, 3.601], [9.321, 8.769, 2.775], [4.508, 7.486, 1.883], [1.043, 1.261, 2.09], [8.201, 10.939, 1.092], [7.44, 6.188, 9.554], [3.856, 6.504, 7.428], [6.442, 8.636, 7.817], [10.998, 6.393, 9.397], [3.785, 0.09, 1.816], [3.746, 1.449, 9.007], [0.773, 3.596, 0.204], [9.653, 0.737, 6.849], [9.936, 1.4, 10.311], [2.544, 4.612, 5.359], [6.447, 2.349, 5.007], [5.953, 0.814, 10.695], [4.031, 9.598, 9.593], [7.57, 10.568, 5.724], [2.187, 6.615, 10.992], [5.252, 3.756, 8.993], [9.757, 8.539, 7.758], [4.483, 8.385, 4.968], [7.248, 7.259, 1.885], [6.32, 9.067, 0.023], [1.0, 6.43, 6.656], [9.291, 5.8, 7.383], [6.381, 9.61, 3.169], [0.444, 9.436, 5.521], [10.2, 6.608, 4.37], [5.726, 4.663, 1.185], [9.049, 2.923, 5.088], [0.43, 7.333, 1.819], [9.83, 3.814, 8.975], [4.698, 6.576, 9.836], [3.785, 2.93, 3.465], [1.711, 1.408, 5.252], [2.043, 7.229, 3.984], [2.029, 4.143, 8.547], [6.772, 5.225, 6.87], [7.869, 10.658, 9.052]], "Sn": [[5.237, 2.051, 7.834], [5.956, 9.976, 9.282], [2.52, 7.104, 1.939], [5.849, 7.658, 3.495], [9.974, 0.543, 1.939], [2.566, 10.763, 8.836], [9.142, 7.146, 9.033], [7.988, 1.005, 10.444], [8.018, 1.485, 5.919], [0.157, 5.059, 7.853]], "W": [[2.076, 10.779, 1.488], [4.95, 1.763, 4.164]], "Zn": [[3.622, 5.179, 8.874], [8.16, 8.895, 1.007], [4.561, 4.738, 2.717], [0.562, 5.586, 0.134], [8.768, 10.07, 7.374], [3.206, 7.912, 9.982], [8.662, 3.471, 3.255], [8.185, 9.56, 4.105]]}}, "run_times": ["melt and quench on the learned potential PET-MAD-S 1.6 (with VASP's single points, to correct its pressure), 6 runs (98 to 104 atoms): 3,603 to 4,970 s each on 16 vCPUs (AMD EPYC, Intel Xeon).", "r²SCAN+rVV10 relaxation in VASP, 6 runs (98 to 104 atoms): 2,755 to 7,544 s each on 16 vCPUs (AMD EPYC, Intel Xeon).", "r²SCAN response to a field in VASP, 3 runs (102 to 104 atoms): 1,824 to 2,899 s each on 16 vCPUs (Intel Xeon).", "r²SCAN+rVV10 force constants in VASP, 3 runs (102 to 104 atoms): 2,207 to 2,684 s each on 16 vCPUs (AMD EPYC, Intel Xeon).", "r²SCAN+rVV10 elastic constants in VASP, 5 runs (98 to 104 atoms): 2,857 to 4,051 s each on 16 vCPUs (AMD EPYC, Intel Xeon).", "HSE06 levels in VASP, 3 runs (102 to 104 atoms): 188 to 337 s each on 16 vCPUs (AMD EPYC, Intel Xeon).", "r²SCAN optical spectrum in VASP, 3 runs (102 to 104 atoms): 1,981 to 2,539 s each on 16 vCPUs (AMD EPYC, Intel Xeon)."]}